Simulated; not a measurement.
{"step": "AlBrCl3* → AlCl3* + Br*", "face": "Al₃Sc(111)", "about": "Part of a network of reactions for the thermal atomic layer deposition of Al3Sc on itself. The slab was cut from the crystal at rev-vdW-DF2's lattice (a = 4.094 Å), and is 7.3 Å thick, with its lowest 50% of atoms held and Al and Sc outermost. In rev-vdW-DF2 it had the lowest surface energy of 9 endings of 5 low-index faces that aren't polar, each in its smallest cell, at chemical potentials midway between those of the film's equilibria with its two neighbouring solids. In rev-vdW-DF2's tests of this slab with Cl, CO and an adatom, a finer k-mesh than the energies' moved an energy of adsorption by up to 0.03 eV (2.3%), a wider cell (where the site was the same) by 0.04 eV (2.8%), and more held layers by 0.11 eV (7.6%), where the percentages are of those energies' mean size.", "method": "Plane-wave PAW DFT in our DFT code. rev-vdW-DF2 made the structures and vibrations, from starts that learned potentials proposed, and r²SCAN+rVV10, optB88-vdW and RPBE are single points on those structures. optB88-vdW is close kin to rev-vdW-DF2, so their agreement shows little, and RPBE has no dispersion, so it binds large fragments too weakly. A star marks what is adsorbed. Each fragment is alone in its cell on a clean face, where a film that grows is crowded and rough. Energies are electronic, with no zero-point energy unless they say so. The slab is Al48Sc16, with its lowest 32 atoms held, in a cell of 1.16 nm² by 25 Å, with a dipole correction. Its k-mesh is 2×2 shifted for structures and 3×3 shifted for energies, which are extrapolated from a Gaussian smearing of 0.2 eV. Each energy had a search for lower electronic states. rev-vdW-DF2's also tested for a magnet, and the other methods have spin only where it found one. Wavenumbers are with the slab held still, so by the reduced mass the stretch of a bond to one of its atoms is too low, by up to about half where that atom is much the lighter. Reactants and products are each at their lowest found, and apart, from runs that aren't among those timed here. For a metal complex that any cycle doses, a whole silane, H2, O2, O3 and N2O, that is only among the forms in which it lands from the gas. Atoms count as bonded within 1.22 times the sum of their covalent radii plus 0.1 Å, and hollows of different stacking aren't told apart.", "search": "The learned potential PET-MAD began 36 scans and 80 guesses with the bonds half made, and refined the lowest, which it also tried at 24 other places. Another learned potential climbed from 32 copies of the lowest tops. DFT tried 4 of the lowest paths, and a lower one may exist. Moves between sites and conformers are taken to be faster than the step. One calculator jumped between all these structures, which is the likely cause of any warning on its trajectory's energy.", "known_errors": ["Against 15 barriers of small molecules on Ru, Rh, Ir and NiAl, derived from measurements (three are those of functionals that match molecular beams, one of them RPBE), the mean absolute error was 0.41 eV (46% of the mean size) in rev-vdW-DF2, 0.50 (55%) in r²SCAN+rVV10, 0.35 (39%) in optB88-vdW and 0.16 (18%) in RPBE. On average rev-vdW-DF2 put the 7 from the gas 0.56 eV (77%) too low, the 5 splittings on the surface 0.29 eV (31%) too low and the 3 recombinations 0.28 eV (22%) too high. In rev-vdW-DF2, 29 differences between them of over 0.2 eV (0.87 on average) were 58% off, and 86% had the right sign. So rev-vdW-DF2 missed our pass mark (0.2 eV and 25%, with differences under 50% off and 85% right in sign). RPBE met it. Trends between faces are barely tested. No measured case had a halogen, a precursor or a large ligand, or was on Mo or a silicide.", "In all 26 whole reactions that were checked against tabulated enthalpies (of metal halides, carbonyls and RuO₄), all four methods put the way from the gaseous precursor to the film too far uphill, by a mean 1.6 to 1.9 eV a molecule (47% to 57% of the mean size). Their spread doesn't show this error, and how it's shared among the steps is unknown.", "A random 162 steps were searched again on PET-MAD alone, about three times as hard and from another seed. In rev-vdW-DF2 its top was over 0.1 eV lower (about 14% of a typical barrier) in 24, and that much higher in 11. Only 10 of the lower ones were converged saddles that lead to the products, and those were at most 0.5 eV lower.", "As a test of the program alone, VASP made r²SCAN+rVV10 single points on the same structures for 1099 steps of smaller fragments without spin. Its barriers differed from our DFT code's by a mean 0.004 eV (0.6% of their mean size), and by at most 0.03."], "outcome": "The top is a saddle that was converged on DFT's forces, with a negative curvature along its mode. DFT relaxations from its two sides gave the structures before and after it. Those could stop at 0.05 eV/Å, so either may be a shelf and no true minimum.", "top_above_the_reactants_eV": {"rev-vdW-DF2": 0.19, "r²SCAN+rVV10": 0.21, "optB88-vdW": 0.24, "RPBE": 0.31, "range": "0.12 eV, 51% of their mean size (0.05 eV without RPBE)"}, "reaction_energy_eV": {"rev-vdW-DF2": -0.69, "r²SCAN+rVV10": -0.7, "optB88-vdW": -0.61, "RPBE": -0.53, "range": "0.17 eV, 27% of their mean size (0.09 eV without RPBE)", "signs": "agree"}, "rates": {"about": "By transition-state theory, at kT/h over the highest in free energy of the top and the two sides, with no tunnelling, diffusion or count of equivalent paths. Where two fragments meet, a constant is per site, and is to be multiplied by both coverages. The adsorbate's atoms vibrate harmonically on a rigid slab, with imaginary modes and those under 50 cm⁻¹ raised to that, which understates the entropy of what is loosely bound.", "°C": [200, 300, 400], "forward": {"rev-vdW-DF2_zero_point_change_to_the_top_eV": -0.01, "rev-vdW-DF2_prefactor_over_the_top_at_300_°C_per_s": "1.6e+12", "log10_rate_constant_per_s": {"rev-vdW-DF2": [10.3, 10.6, 10.9], "r²SCAN+rVV10": [10.0, 10.4, 10.7], "optB88-vdW": [9.8, 10.2, 10.5], "RPBE": [9.0, 9.6, 10.0], "range": [1.3, 1.0, 0.9], "range_without_RPBE": [0.5, 0.4, 0.4]}}, "backward": {"rev-vdW-DF2_zero_point_change_to_the_top_eV": 0.01, "rev-vdW-DF2_prefactor_over_the_top_at_300_°C_per_s": "8.0e+11", "log10_rate_constant_per_s": {"rev-vdW-DF2": [2.5, 4.1, 5.3], "r²SCAN+rVV10": [2.1, 3.8, 5.0], "optB88-vdW": [2.8, 4.4, 5.5], "RPBE": [2.9, 4.5, 5.6], "range": [0.8, 0.7, 0.6], "range_without_RPBE": [0.7, 0.6, 0.5]}}}, "in_rev-vdW-DF2": {"apart": {"AlBrCl3*": "Br to 1 Sc; Cl to 1 Sc", "AlCl3*": "Al to 2 Al and 1 Sc; Cl to 1 Al and 1 Sc; Cl to 1 Sc", "Br*": "Br to 2 Al and 1 Sc"}, "along_the_path": {"before": {"eV_against_the_top_on_the_structures_mesh": -0.17, "parting_Al1–Br2_Å": 2.4, "bonded": "Br to 1 Sc; Cl to 1 Sc"}, "top": {"eV_against_the_top_on_the_structures_mesh": 0.0, "parting_Al1–Br2_Å": 2.53, "bonded": "Br to 1 Sc; Cl to 1 Sc; Cl to 1 Al"}, "after": {"eV_against_the_top_on_the_structures_mesh": -0.81, "parting_Al1–Br2_Å": 5.34, "bonded": "Al to 2 Al and 1 Sc; Br to 2 Al and 1 Sc; Cl to 1 Sc"}}, "at_the_top": {"bonds_to_the_slab_Å": {"Br2–Sc(s)": [2.8], "Cl3–Sc(s)": [2.62], "Cl5–Al(s)": [2.69]}, "own_bonds_Å": {"Al1–Br2": 2.53, "Al1–Cl3": 2.22, "Al1–Cl4": 2.12, "Al1–Cl5": 2.19}, "bader_charge_e": -0.94, "bader_charges_e": {"Al1": 2.26, "Br2": -0.75, "Cl3": -0.82, "Cl4": -0.78, "Cl5": -0.84}, "work_function_eV": {"clean": 4.43, "with_it": 5.16}, "d_band_centre_of_the_bonded_atoms_when_clean_eV": 1.95, "largest_move_of_a_slab_atom_Å": 0.21, "wavenumbers_cm-1": "80i 29 33 42 52 72 105 108 132 151 181 224 348 409 507", "structure_Å": "Al1 0.00 0.00 2.98; Br2 -0.89 2.30 2.40; Cl3 1.73 -1.33 2.56; Cl4 0.33 0.49 5.01; Cl5 -1.79 -1.23 2.70; Sc(s) -1.31 3.51 -0.09; Sc(s) 1.59 -1.44 -0.05; Al(s) -1.33 -1.48 0.06"}}, "run_times": ["a search for a fragment's poses with the learned potential PET-MAD (69 atoms): 652 s on 16 vCPUs (AMD EPYC).", "a search for a step's saddles with the learned potential PET-MAD (69 atoms): 2,143 s on 16 vCPUs (AMD EPYC).", "rev-vdW-DF2 search for a saddle and its ends in our DFT code, with the learned potential PET-MAD choosing the steps, 2 runs (69 atoms): 301 to 659 s each on 16 vCPUs (AMD EPYC, Intel Xeon).", "rev-vdW-DF2 relaxation of a slab in our DFT code (64 atoms): 17 s on 16 vCPUs (AMD EPYC).", "rev-vdW-DF2 single point on a slab in our DFT code, with a search for lower electronic states, 3 runs (64 to 69 atoms): 14 to 141 s each on 16 vCPUs (AMD EPYC).", "r²SCAN+rVV10 single point on a slab in our DFT code, with a search for lower electronic states, 2 runs (64 to 69 atoms): 59 to 71 s each on 16 vCPUs (AMD EPYC).", "optB88-vdW single point on a slab in our DFT code, with a search for lower electronic states, 2 runs (64 to 69 atoms): 23 to 29 s each on 16 vCPUs (AMD EPYC).", "RPBE single point on a slab in our DFT code, with a search for lower electronic states, 2 runs (64 to 69 atoms): 12 to 31 s each on 16 vCPUs (AMD EPYC).", "searches for saddles and their ends with a learned potential, and not DFT (69 atoms): 11 s on one shared H100.", "rev-vdW-DF2 force constants of an adsorbate by finite differences in our DFT code (69 atoms): 320 s on 16 vCPUs (AMD EPYC)."]}